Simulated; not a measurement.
{"formula": "Sr2FeNpO6", "space_group": "P2_1/c", "property": "effective masses", "method": {"name": "r²SCAN+U without spin–orbit coupling or phonons, as the bare bands' conductivity masses, averaged over each edge's carriers at 300 K", "program": "The DFT code and BoltzTraP2 26.3.1"}, "notes": ["A carrier's mass is the harmonic mean over directions.", "The distance to the next band is the least at one k-point, among the states within 0.1 eV of the edge.", "A density-of-states mass is that of one band with both spins which would hold as many carriers.", "The moments are held in their order, which a real crystal may have lost at 300 K. Another order, even of nearly the same energy, can halve or double a heavy mass.", "Values are capped at 50 mₑ. A heavier mass is only rough, and the interpolation's noise can make it far too light.", "These masses can depend strongly on the U, and with the same U two codes differed by a quarter in one of our tests. Real carriers in such a crystal may hop as small polarons, which are left out.", "In reality an actinide's 5f bands are much changed by spin–orbit coupling and by correlation, which are left out, so the figures for any edge that is made of them are only a rough guide.", "Coordinates of k are in the reciprocal axes of the conventional cell.", "The remaining notes are on the crystal's structure and ground state.", "A partly filled 5f shell has several states in r²SCAN, and a calculation can end in one that is up to 0.1 eV per atom above the lowest, with another gap and another ranking of the magnetic orders.", "The ground state's moments on neptunium are the spins alone, without the orbital moments that spin–orbit coupling brings. The real moments on neptunium, and their order, may be quite different, or they may vanish.", "r²SCAN puts the filled 5f levels of neptunium too high and the empty ones too low, so the real gap may be much wider than r²SCAN's, as it was by 1.5 to 2 eV in our tests of three dioxides.", "With spin–orbit coupling a gap in r²SCAN+U is usually too narrow, so it needn't be nearer the real one than the gap without.", "r²SCAN+U can choose the wrong magnetic order, or give one to a crystal that really has none."], "caution": "Some of these results are doubtful; see the notes after them.", "values": {"electron_mass_mₑ": 8.5, "electron_masses_by_direction_mₑ": {"at 13° from the normal to the bc plane": 6.1, "along b": 9.9, "at 13° from c": 11}, "electron_density_of_states_mass_mₑ": 5.1, "effective_density_of_conduction_states_at_300_K_per_cm3": 2.9e+20, "conduction_bottom_at": "Γ", "distance_to_the_next_conduction_band_of_its_spin_eV": 0.0, "distance_to_the_conduction_bottom_of_the_other_spin_eV": 0.09, "hole_mass_mₑ": 3.4, "hole_masses_by_direction_mₑ": {"along a": 2.2, "along b": 2.4, "normal to the ab plane": "over 50"}, "hole_density_of_states_mass_mₑ": 4.9, "effective_density_of_valence_states_at_300_K_per_cm3": 2.7e+20, "valence_top_at": "zone-boundary point k = (0.5, 0.5, −0.5)", "distance_to_the_next_valence_band_of_its_spin_eV": 0.0, "distance_to_the_valence_top_of_the_other_spin_eV": 0.97}, "structure": {"cell": {"a": 5.823, "b": 5.872, "c": 9.952, "beta": 125.77}, "sites": [["Sr", "4e", 0.2429, 0.0376, 0.7491], ["Fe", "2a", 0, 0, 0], ["Np", "2d", 0.5, 0, 0.5], ["O", "4e", 0.1813, 0.2045, 0.4616], ["O", "4e", 0.2571, 0.7194, 0.4608], ["O", "4e", 0.3209, 0.0178, 0.2461]], "relaxed_in": "r²SCAN+U (U = 2.5 eV on Fe)", "starting_structure": "a calculated one from the Alexandria database"}, "ground_state": {"method": "r²SCAN+U", "program": "dft", "energy_above_hull_meV_per_atom": 9, "magnetic_order": "ferromagnetic"}, "notes_on_the_results": {"notes": ["Holes, whose edge lies at the zone-boundary point k = (0.5, 0.5, −0.5): 2.16 mₑ along a, 2.42 along b and 980 normal to the ab plane, with a harmonic mean of 3.42. Their density-of-states mass, that of one band with both spins which would hold as many carriers as all their valleys do, is 4.92 mₑ. Two bands of one spin meet at the edge, to within 5 meV. The other spin's edge lies about 0.97 eV lower."], "on_the_method": {"known_error": "We have no test on magnets or on bands as narrow as its electrons' and holes', whose masses depend strongly on the functional and the U, and whose real carriers often hop as small polarons."}}, "run_times": {"this_property": ["r²SCAN+U single point with band energies, 6 runs (20 atoms, 150 k-points, spin-polarised): from 39 s (bands at 1 k-point) to 4.9 min (bands at 320 k-points) on 16 vCPUs, summing to 15 min.", "BoltzTraP2, band interpolation and Boltzmann transport (20 atoms, 17 bands, 354 irreducible k-points): 6 s on 4 vCPUs (AMD EPYC).", "Together these used 3.9 vCPU-hours."]}}